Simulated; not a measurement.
{"formula": "GeSe", "space_group": "Pnma", "property": "a dopant's or impurity's charge states, levels and formation energy", "of": {"defect": "Cd on Ge's site"}, "series": ["Guests on Ge's site in GeSe (Pnma)", "Cd on Ge's site in different crystals"], "results": {"r²SCAN+rVV10": {"method": {"name": "r²SCAN+rVV10 supercell at one k-point, searched from several starting structures in PBEsol, corrected for its size, and set against HSE06's band edges, with the energies of the states that are stable or nearly so from a larger supercell of 96 atoms at four k-points", "program": "VASP 6.6.1 for the supercells and the alignment of the band edges, and our DFT code for the host's permittivities, gap in HSE06 and competing phases, with our own scripts for the search, the relaxations and the size correction", "known_error": "As it's run here, against 16 measured levels of s and p elements on a site (12 in Si or Ge), this method was 0.09 eV off on average, or 7% of the gap (34% at worst), where guessing mid-gap is 31% off. That passed our mark. It gave no value for 2 more. The tests of the method as it's run here weren't blind: the calculation, and our rules for which values count, were refined after results on those cases had been seen, though nothing was fitted to them. Formation energies were checked only for 8 interstitial 3d metals in Si, and were 0.43 eV (16%) from measured ones on average, and mostly too low.", "formation_energies": "They are VASP's, all lowered by 0.03 eV, which is our DFT code's difference from it on single points at a charge of 0, each with its own elements. That is because VASP's PAW files here are lighter."}, "values": {"host_band_gap_in_HSE06_eV": 1.36, "stable_charges": [0, -1, -2], "transition_levels": [{"charges": "0/-1", "above_valence_band_eV": 1.04, "below_conduction_band_eV": 0.32}, {"charges": "-1/-2", "above_valence_band_eV": 1.17, "below_conduction_band_eV": 0.19}], "formation_energy_with_fermi_level_at_valence_band_top_eV": {"0": 0.72, "-1": 1.76, "-2": 2.93}, "formation_energy_with_fermi_level_in_mid_gap_eV": 0.72, "growth_for_these_energies": {"favours_the_defect": "most", "chemical_potentials_from_elements_at_0_K_eV": {"Cd": -1.03, "Ge": 0.0}, "in_equilibrium_with": ["the phases into which the crystal would decompose, in its place", "elemental Ge", "solid GeSe₂ from the Materials Project", "solid Cd₂GeSe₄ (structure by analogy)"]}, "unpaired_electrons": {"0": 0, "-1": 1, "-2": 0}}, "bader_charges": {"method": "Bader's partition of r²SCAN+rVV10's density in our DFT code, on VASP's structures and spins, in units of e. They are usually much smaller than formal charges.", "by_the_cell's_charge": {"0": {"guest": 0.81, "atom_that_it_replaces": 0.69, "nearest_neighbours": [{"element": "Ge", "count": 2, "mean_charge": 0.64, "in_the_perfect_crystal": 0.69}, {"element": "Se", "count": 4, "mean_charge": -0.72, "in_the_perfect_crystal": -0.69}]}, "−1": {"guest": 0.62, "atom_that_it_replaces": 0.69, "nearest_neighbours": [{"element": "Ge", "count": 2, "mean_charge": 0.6, "in_the_perfect_crystal": 0.69}, {"element": "Se", "count": 4, "mean_charge": -0.73, "in_the_perfect_crystal": -0.69}]}, "−2": {"guest": 0.47, "atom_that_it_replaces": 0.69, "nearest_neighbours": [{"element": "Ge", "count": 2, "mean_charge": 0.53, "in_the_perfect_crystal": 0.69}, {"element": "Se", "count": 4, "mean_charge": -0.75, "in_the_perfect_crystal": -0.69}]}}}, "second_code": {"method": "Our DFT code repeated the stable states in r²SCAN+rVV10 as single points on VASP's structures and spins, with its own PAW files and its own energies of the elements. It then searched each for a lower electronic state, with the spin free and the atoms held. The structures, the band edges, any change in a larger supercell and any hydrogen-like estimate are taken from the first calculation, so those aren't checked.", "levels_above_valence_band": {"(0/−1)": {"VASP_eV": 1.04, "dft_eV": 1.07, "difference_as_percent_of_the_gap": 2.2}, "(−1/−2)": {"VASP_eV": 1.17, "dft_eV": 1.2, "difference_as_percent_of_the_gap": 2.0}}, "formation_energy_from_the_elements_in_mid_gap": {"VASP_eV": -0.28, "dft_eV": -0.31, "difference_as_percent": -9.9}, "search_by_charge": {"0": "It found no state more than 0.05 eV lower.", "−1": "It found no state more than 0.05 eV lower.", "−2": "It found no state more than 0.05 eV lower."}}, "g0w0": {"method": "Our DFT code ran G₀W₀ from r²SCAN, without spin–orbit coupling, on the host's own cell, with a k-mesh of 4×3×2, and on the defect's closed shells, with the supercell's 48 sites and one k-point. A closed shell's quasiparticle gives the level with the atoms held, and our own code corrects that for the cell's size, taking its charge as a point. VASP's energy of the relaxation that follows is added where an electron leaves, and subtracted where one arrives. A level that takes several electrons at once is the mean of its steps. These levels weren't converged in the cell's size or checked against measurements, and a d or f level can depend strongly on the functional from which G₀W₀ starts.", "host's_gap_eV": 1.49, "levels": {"(0/−1)": {"r²SCAN+rVV10's_level_as_percent_of_HSE06's_gap": 77, "G₀W₀'s_level_above_its_valence_band_eV": 1.18, "as_percent_of_its_gap": 79, "steps": [{"from_charge": 0, "to_charge": -1, "G₀W₀'s_level_with_the_atoms_held_eV": 1.45, "r²SCAN+rVV10's_relaxation_energy_eV": 0.24, "change_in_a_larger_supercell_eV": -0.03}]}, "(−1/−2)": {"r²SCAN+rVV10's_level_as_percent_of_HSE06's_gap": 86, "G₀W₀'s_level_above_its_valence_band_eV": 1.29, "as_percent_of_its_gap": 86, "steps": [{"from_charge": -2, "to_charge": -1, "G₀W₀'s_level_with_the_atoms_held_eV": 0.82, "r²SCAN+rVV10's_relaxation_energy_eV": 0.33, "change_in_a_larger_supercell_eV": 0.14}]}}}}, "HSE06": {"method": {"name": "HSE06 supercell at one k-point, with the atoms relaxed from where r²SCAN+rVV10 left them after a search in PBEsol, and corrected for its size, with r²SCAN+rVV10's changes of energy in a larger supercell of 96 atoms at four k-points", "program": "Our DFT code, after the semilocal runs in VASP 6.6.1, with our own scripts for the search, the relaxations and the size correction", "known_error": "As it's run here, against 18 measured levels of s and p elements on a site (13 in Si or Ge), this method was 0.08 eV off on average, or 9% of the gap (36% at worst), and mostly too high, where guessing mid-gap is 32% off. That passed our mark. The tests of the method as it's run here weren't blind: the calculation, and our rules for which values count, were refined after results on those cases had been seen, though nothing was fitted to them."}, "values": {"host_band_gap_eV": 1.37, "stable_charges": [0, -1, -2], "transition_levels": [{"charges": "0/-1", "above_valence_band_eV": 1.16, "below_conduction_band_eV": 0.21}, {"charges": "-1/-2", "above_valence_band_eV": 1.23, "below_conduction_band_eV": 0.14}], "capture_of_a_carrier": {"check_of_the_relaxation_energy": {"method": "r²SCAN+rVV10 in VASP, on its own structures, corrected for each cell's size", "in_the_first_supercell_at_one_k_point_eV": 0.27, "in_96_atoms_with_four_k_points_eV": 0.17, "note": "If the defect's level is nearly degenerate, those four can hide a real Jahn–Teller distortion, and that cell's value may itself be too low."}, "doubt": "In r²SCAN+rVV10 a larger supercell with four k-points makes the relaxation energy 37% lower. If the defect's level is nearly degenerate, those four can hide a real Jahn–Teller distortion, and that cell's value may itself be too low. Neither cell's value is known to be right. This capture's own is the first cell's, so it and the distance, Huang–Rhys factor, barrier and emission that go with it can't be trusted. The zero-phonon line doesn't depend on it.", "charge_before": -1, "captures": "hole", "zero_phonon_line_eV": 1.16, "relaxation_energy_eV": 0.25, "mean_phonon_energy_meV": 18, "huang_rhys_factor": null, "classical_barrier_to_nonradiative_capture_eV": null, "emission_peak_if_radiative_eV": null, "emission_width_at_300_K_eV": null}}}, "DD-RSH-CAM": {"method": {"name": "DD-RSH-CAM supercell at one k-point, with the atoms relaxed from where r²SCAN+rVV10 left them after a search in PBEsol, and corrected for its size, with r²SCAN+rVV10's changes of energy in a larger supercell of 96 atoms at four k-points", "program": "Our DFT code, after the semilocal runs in VASP 6.6.1, with our own scripts for the search, the relaxations and the size correction", "known_error": "As it's run here, against 16 measured levels of s and p elements on a site (13 in Si or Ge), this method was 0.10 eV off on average, or 10% of the gap (42% at worst), and mostly too high, where guessing mid-gap is 31% off. That passed our mark. It gave no value for 2 more. The tests of the method as it's run here weren't blind: the calculation, and our rules for which values count, were refined after results on those cases had been seen, though nothing was fitted to them."}, "values": {"host_band_gap_eV": 1.31, "stable_charges": [0, -1, -2], "transition_levels": [{"charges": "0/-1", "above_valence_band_eV": 1.14, "below_conduction_band_eV": 0.17}, {"charges": "-1/-2", "above_valence_band_eV": 1.23, "below_conduction_band_eV": 0.07}], "capture_of_a_carrier": {"check_of_the_relaxation_energy": {"method": "r²SCAN+rVV10 in VASP, on its own structures, corrected for each cell's size", "in_the_first_supercell_at_one_k_point_eV": 0.27, "in_96_atoms_with_four_k_points_eV": 0.17, "note": "If the defect's level is nearly degenerate, those four can hide a real Jahn–Teller distortion, and that cell's value may itself be too low."}, "doubt": "In r²SCAN+rVV10 a larger supercell with four k-points makes the relaxation energy 37% lower. If the defect's level is nearly degenerate, those four can hide a real Jahn–Teller distortion, and that cell's value may itself be too low. Neither cell's value is known to be right. This capture's own is the first cell's, so it and the distance, Huang–Rhys factor, barrier and emission that go with it can't be trusted. The zero-phonon line doesn't depend on it.", "charge_before": -1, "captures": "hole", "zero_phonon_line_eV": 1.14, "relaxation_energy_eV": 0.23, "mean_phonon_energy_meV": 18, "huang_rhys_factor": null, "classical_barrier_to_nonradiative_capture_eV": null, "emission_peak_if_radiative_eV": null, "emission_width_at_300_K_eV": null}}}}, "formation_energy_from_the_elements_in_mid_gap": {"about": "The guest comes from its element at 0 K, and any atom that it replaces returns to its own, so no compound limits their chemical potentials. The Fermi level is in the middle of HSE06's gap, and each method has its own lowest charge there. The elements have r²SCAN's structures and magnetic orders in each method, but for weak moments and moves worth under 0.05 eV, and any change that r²SCAN found in a larger supercell is added in each. Unless it's noted otherwise, the r²SCAN and rev-vdW-DF2 values are VASP's, shifted by our DFT code's difference from it on single points in r²SCAN. The HSE06 value comes from the same code and supercells as its levels, with no dispersion forces. The rev-vdW-DF2 value comes from single points in VASP on r²SCAN's structures and spins, at each charge within 0.5 eV of the lowest in r²SCAN. HSE06's and rev-vdW-DF2's formation energies haven't been checked against measurements.", "r²SCAN+rVV10": {"program": "VASP, shifted towards our DFT code", "charge": 0, "energy_eV": -0.31}, "HSE06": {"program": "our DFT code", "charge": 0, "energy_eV": -0.27, "by_charge_with_fermi_level_at_valence_band_top_eV": {"0": -0.27, "−1": 0.89, "−2": 2.12}}, "rev-vdW-DF2": {"program": "VASP, shifted towards our DFT code", "charge": 0, "energy_eV": 0.1}, "agreement": {"on_the_sign": "too near zero to tell", "spread_eV": 0.41, "spread_as_percent_of_the_mean_size": 181}}, "explaining_quantities": {"about": "These are for the first supercell, and the charges that came out stable, except those whose energy is only an estimate. Each functional relaxes from the last one's structure, and stops once it's predicted to gain under 8 meV more (16 in r²SCAN, after its first step), so distances may be a few hundredths of an Å off its own minimum, or still the last one's. One k-point can split bonds that should be equal, by as much as 6% for a soft centre in a narrow gap, and so a splitting of that size doesn't show a real distortion. A guest's move off its site may be false too. Orbitals are Kohn–Sham ones at the supercell's one k-point, which misses the band edges, and count from that functional's own valence-band top with no correction for the cell's charge, so they aren't transition levels. The nearest atoms needn't all be bonded.", "host_band_edges_on_r²SCAN+rVV10's_structure_with_the_mean_potentials_aligned": {"r²SCAN+rVV10": {"valence_band_top_eV": 0.0, "conduction_band_bottom_eV": 1.02}, "HSE06": {"valence_band_top_eV": -0.15, "conduction_band_bottom_eV": 1.21}}, "host_static_permittivity_in_r²SCAN_principal_values": [16.9, 17.6, 22.3], "r²SCAN+rVV10": {"moments_and_shares": "within VASP's atomic spheres", "nearest_atoms_of_the_replaced_atom_Å": {"Se": [2.54, 2.55, 2.56]}, "by_charge": {"0": {"nearest_atoms_Å": {"Se": [3.12], "Ge": [3.13, 3.21]}, "guest_off_its_site_Å": 0.47, "largest_move_of_a_host_atom_Å": 0.27, "the_cell's_moment_μB": 0, "highest_filled_orbital": {"eV": -0.11, "percent_on_the_guest": 1}, "lowest_empty_orbital": {"eV": 1.07, "percent_on_the_guest": 20}}, "-1": {"nearest_atoms_Å": {"Se": [2.82, 3.2], "Ge": [2.95, 2.96]}, "guest_off_its_site_Å": 0.47, "largest_move_of_a_host_atom_Å": 0.24, "the_cell's_moment_μB": 1, "moment_on_the_guest_μB": 0.12, "highest_filled_orbital": {"eV": 0.62, "percent_on_the_guest": 18}, "lowest_empty_orbital": {"eV": 0.96, "percent_on_the_guest": 18}}, "-2": {"nearest_atoms_Å": {"Ge": [2.8], "Se": [2.81, 2.85, 3.19]}, "guest_off_its_site_Å": 0.52, "largest_move_of_a_host_atom_Å": 0.49, "the_cell's_moment_μB": 0, "highest_filled_orbital": {"eV": 0.39, "percent_on_the_guest": 13}, "lowest_empty_orbital": {"eV": 1.38, "percent_on_the_guest": 0}}}}, "HSE06": {"moments_and_shares": "Hirshfeld's and Voronoi's, in our DFT code", "nearest_atoms_of_the_replaced_atom_Å": {"Se": [2.53, 2.55, 2.56]}, "by_charge": {"0": {"nearest_atoms_Å": {"Se": [3.14], "Ge": [3.16, 3.23]}, "guest_off_its_site_Å": 0.45, "largest_move_of_a_host_atom_Å": 0.25, "the_cell's_moment_μB": 0, "highest_filled_orbital": {"eV": -0.12, "percent_on_the_guest": 1}, "lowest_empty_orbital": {"eV": 1.46, "percent_on_the_guest": 20}}, "-1": {"nearest_atoms_Å": {"Se": [2.8, 3.23], "Ge": [3.02, 3.03]}, "guest_off_its_site_Å": 0.43, "largest_move_of_a_host_atom_Å": 0.21, "the_cell's_moment_μB": 1, "moment_on_the_guest_μB": 0.22, "highest_filled_orbital": {"eV": 0.76, "percent_on_the_guest": 19}, "lowest_empty_orbital": {"eV": 1.37, "percent_on_the_guest": 18}}, "-2": {"nearest_atoms_Å": {"Se": [2.83, 3.2], "Ge": [2.8, 2.87]}, "guest_off_its_site_Å": 0.49, "largest_move_of_a_host_atom_Å": 0.5, "the_cell's_moment_μB": 0, "highest_filled_orbital": {"eV": 0.48, "percent_on_the_guest": 14}, "lowest_empty_orbital": {"eV": 1.75, "percent_on_the_guest": 1}}}}, "DD-RSH-CAM": {"moments_and_shares": "Hirshfeld's and Voronoi's, in our DFT code", "nearest_atoms_of_the_replaced_atom_Å": {"Se": [2.54, 2.56, 2.56]}, "by_charge": {"0": {"nearest_atoms_Å": {"Se": [3.13], "Ge": [3.14, 3.21]}, "guest_off_its_site_Å": 0.45, "largest_move_of_a_host_atom_Å": 0.25, "the_cell's_moment_μB": 0, "highest_filled_orbital": {"eV": -0.1, "percent_on_the_guest": 1}, "lowest_empty_orbital": {"eV": 1.43, "percent_on_the_guest": 19}}, "-1": {"nearest_atoms_Å": {"Se": [2.81, 3.23], "Ge": [3.03, 3.04]}, "guest_off_its_site_Å": 0.43, "largest_move_of_a_host_atom_Å": 0.21, "the_cell's_moment_μB": 1, "moment_on_the_guest_μB": 0.21, "highest_filled_orbital": {"eV": 0.76, "percent_on_the_guest": 19}, "lowest_empty_orbital": {"eV": 1.35, "percent_on_the_guest": 18}}, "-2": {"nearest_atoms_Å": {"Se": [2.8, 2.84, 3.2], "Ge": [2.82, 2.88]}, "guest_off_its_site_Å": 0.48, "largest_move_of_a_host_atom_Å": 0.48, "the_cell's_moment_μB": 0, "highest_filled_orbital": {"eV": 0.48, "percent_on_the_guest": 14}, "lowest_empty_orbital": {"eV": 1.69, "percent_on_the_guest": 1}}}}}, "structure": {"host": {"relaxed_in": "r²SCAN+rVV10", "relaxed_by": "our DFT code", "cell": {"a": 10.967, "b": 3.797, "c": 4.549}, "sites": [["Ge", "4c", 0.1245, 0.25, 0.1161], ["Se", "4c", 0.3517, 0.25, 0.9891]], "starting_structure": "a measured one from the Crystallography Open Database"}, "defect_in_r²SCAN+rVV10": {"supercell_vectors_Å": [[0.0, -3.797, -9.098], [0.0, -11.391, 0.0], [-10.967, 0.0, -4.549]], "the_16_nearest_atoms_from_the_guest_by_charge_Å": {"0": [["Se", 0.67, 2.04, 1.61], ["Se", 0.67, -2.07, 1.57], ["Se", 2.64, -0.01, -0.85], ["Se", -2.61, -0.09, 1.7], ["Ge", -2.27, 1.73, -1.3], ["Ge", -2.23, -1.89, -1.33], ["Se", 0.75, 1.89, -3.08], ["Se", 0.75, -1.93, -3.14], ["Ge", 0.44, 3.79, -0.16], ["Ge", 0.41, -3.86, -0.17], ["Se", -2.69, -0.07, -3.03], ["Ge", 3.17, -1.91, 2.01], ["Ge", 3.16, 1.91, 2.04], ["Ge", 0.44, -0.05, 4.31], ["Ge", 3.19, -1.85, -2.46], ["Ge", 3.2, 1.87, -2.45]], "-1": [["Se", 0.78, -2.01, 1.76], ["Se", 0.77, 2.0, 1.77], ["Se", 2.74, 0.0, -0.66], ["Ge", -2.09, 1.75, -1.12], ["Ge", -2.01, -1.86, -1.14], ["Se", -2.53, -0.09, 1.95], ["Se", 0.81, 1.9, -2.93], ["Se", 0.8, -1.92, -2.97], ["Se", -2.57, -0.06, -2.83], ["Ge", 0.47, 3.8, 0.07], ["Ge", 0.45, -3.81, 0.07], ["Ge", 3.25, -1.83, -2.26], ["Ge", 3.26, -1.9, 2.23], ["Ge", 3.24, 1.92, 2.25], ["Ge", 3.25, 1.88, -2.26], ["Ge", 0.51, -0.02, 4.45]], "-2": [["Ge", -1.71, -1.81, -1.22], ["Se", 0.86, 1.98, 1.77], ["Ge", -1.89, 1.68, -1.21], ["Se", 0.89, -2.01, 1.76], ["Se", 2.77, 0.0, -0.67], ["Se", -2.47, -0.14, 2.01], ["Se", 0.85, 1.89, -3.01], ["Se", 0.79, -1.92, -3.02], ["Se", -2.43, -0.09, -2.9], ["Ge", 0.48, 3.79, 0.09], ["Ge", 0.48, -3.82, 0.08], ["Ge", 3.26, -1.83, -2.29], ["Ge", 3.29, 1.86, -2.29], ["Ge", 0.54, -0.03, 4.4], ["Ge", 3.32, 1.91, 2.25], ["Ge", 3.36, -1.92, 2.23]]}}}, "notes": {"on all the methods": ["Charges from +2 to −2 were calculated, in a supercell of 48 atoms whose images lie 9.9 Å apart. There, at one mean-value k-point, away from Γ, VASP relaxed 36 defect structures with PBEsol, and then, with r²SCAN+rVV10, the best at each charge that the defect held. A relaxation stops, often at its first step in the second functional, once it is predicted to gain under 4 meV more in the first or 8 meV in the second (16 after its first step), and that gain is counted. One that runs out of steps may have up to 50 meV left. The size correction (after Kumagai and Oba) uses a static permittivity of 17 to 22 by axis. Of the structures in PBEsol, 12 began from random distortions, at charges of 0, −1 and −2. Where PBEsol left other forms near the best there, the lowest few were relaxed in r²SCAN+rVV10 too. Last, two in PBEsol began from the best structure of a nearby charge. That stage found no clearly lower state that is counted. Since the first supercell's size can decide between close structures, three more of them, at a charge of 0, were relaxed in r²SCAN+rVV10 in a larger one too. No clearly lower state came of that.", "That near the conduction-band bottom, and at so high a charge, (−1/−2) may not lie in the gap at all, given the error of the correction for the cell's size.", "An electron that might trap itself beside it wasn't sought.", "Only the nearest neighbours are listed, so longer bonds may be left out.", "Every value leaves out spin–orbit coupling, which in r²SCAN+rVV10 narrows the host's gap by 0.02 eV (2%).", "The host was relaxed with its symmetry kept. On a coarser k-mesh that both codes took, VASP's gap with the supercell's PAW files differs from our DFT code's in HSE06 by −0.004 eV (−0.3%), and in DD-RSH-CAM by +0.037 eV (+2.8%).", "DD-RSH-CAM's share of exact exchange comes from the electronic permittivity in r²SCAN, and wasn't made self-consistent. Fitted to the screening in the random-phase approximation on r²SCAN's bands, its inverse range is 1.23 Å⁻¹.", "The search can still miss a lower structure. In 91 settled defects of a random sample, twelve further random starting structures at each charge that they held lowered the least energy at some Fermi level by over 0.1 eV in 11, in r²SCAN's first supercell. The median of those falls was 0.4 eV (17% of the gap), and the largest 1.9 eV. Counting unstable charges too, 27 of 424 states fell by over 0.1 eV. This record's values include no such further random structures.", "To scale any error here, 0.1 eV is 7.4% of this crystal's gap in HSE06. The tests and other runs of ours that the methods' notes cite mostly used earlier builds of the programs."], "on r²SCAN+rVV10": ["Aligned by the mean electrostatic potential, HSE06's valence-band top lies 0.15 eV below r²SCAN+rVV10's, and its conduction-band bottom 0.19 eV above r²SCAN+rVV10's, whose gap is 1.02 eV with the supercell's settings. Unless it is said below, a deep level stays put while those edges move, so its depth changes by that edge's shift.", "With r²SCAN+rVV10, VASP also relaxed the states that are stable or nearly so in a larger supercell, of 96 atoms whose images lie 14.2 Å apart, and corrected them likewise. That changed their energies by +0.07 eV at 0, +0.04 eV at −1 and +0.18 eV at −2. In that cell they and the perfect crystal were last relaxed with four k-points in place of one, which by itself changed their energies by up to 0.02 eV. The results include those changes, while the structures and the relaxation that follows a capture are the first cell's. Any other charge takes the change of the nearest one that was repeated. Counting from the valence-band top, the first cell alone gave (0/−2) at 1.05 eV. A still larger cell might move (−1/−2) by up to as much again, either way.", "These energies put the crystal 12 meV per atom above its competing phases of other formulas, which is within the functional's error, so it is taken as level with them, which narrows the chemical potentials' range or fixes them.", "The atoms then move, by 4.9 amu^½ Å in mass-weighted distance, and give 0.27 eV to phonons. Of that relaxation, 0.03 eV is the correction for the cell's size, mostly for the ions' polarisation beyond it. The motion and its forces are only those within the cell. By the forces that set off that motion, the phonons' mean energy is 18 meV. Any error in HSE06's gap passes into these energies. In our tests of an earlier version of this method in GaN, emission peaks were 0.15 to 0.9 eV too low, or 4 to 26% of its gap. In r²SCAN+rVV10 a larger supercell with four k-points makes the relaxation energy 37% lower. If the defect's level is nearly degenerate, those four can hide a real Jahn–Teller distortion, and that cell's value may itself be too low. Neither cell's value is known to be right. This capture's own is the first cell's, so it and the distance, Huang–Rhys factor, barrier and emission that go with it can't be trusted. The zero-phonon line doesn't depend on it.", "The level (−1/−2) lies inside r²SCAN's own conduction band, and would leave the gap if it moved with that edge to HSE06's. The charge −1 is stable by only 0.07 eV, which is within this method's error, so it may not be stable at all.", "The chemical potentials rest on energies at 0 K in r²SCAN+rVV10, by our DFT code, of the elements, the host and any competing phases, each relaxed within its symmetry and searched for lower magnetic states in small cells. Those phases were picked from lists of known and predicted crystals by earlier calculations and learned potentials' estimates, so one may have been missed. Unmeasured cells that seem to be only the host with a little of the guest weren't counted.", "The potentials depend on a compound of which our lists have no measured structure. If it isn't really so stable, the defect would usually cost less."], "on HSE06": ["Our DFT code then relaxed the perfect cell and three of the defect's structures in HSE06, on the same lattice but without dispersion forces. The perfect cell's atoms moved by up to 0.01 Å, which gained 0.01 eV, and the defect's structures were given the same moves beforehand. The valence-band top and the gap of 1.37 eV are HSE06's by our DFT code for the crystal's own cell, whose atoms were relaxed likewise, but on a k-mesh and with its symmetry kept. That widened the gap by 0.01 eV.", "At each structure's end our DFT code searched for a lower electronic state, with the net spin free. The atoms were held in that search, so it can miss a state that is lower only once they have moved. For the states that count it found none more than 0.03 eV lower.", "With r²SCAN+rVV10, VASP also relaxed the states that are stable or nearly so in a larger supercell, of 96 atoms whose images lie 14.2 Å apart, and corrected them likewise. That changed their energies by +0.07 eV at 0, +0.04 eV at −1 and +0.18 eV at −2. In that cell they and the perfect crystal were last relaxed with four k-points in place of one, which by itself changed their energies by up to 0.02 eV. HSE06 wasn't run in that cell, and its energies at those charges are given the same changes. A still larger cell might move a level by up to as much again, either way. Any other charge takes the change of the nearest one that was repeated.", "As the Fermi level rises through the gap, the defect's charge goes from 0 to −1, then −2. (0/−1) lies 1.16 eV above the valence-band top and 0.21 eV below the conduction-band bottom. (−1/−2) lies 1.23 eV above the valence-band top and 0.14 eV below the conduction-band bottom. No positive state was found to be stable in the gap.", "The defect's own relaxation in HSE06 gained 0.02 eV at 0, 0.02 eV at −1 and 0.02 eV at −2.", "At a charge of −1 the defect can capture a hole from the valence-band top, which frees 1.16 eV. The atoms then move, by 4.5 amu^½ Å in mass-weighted distance, and give 0.25 eV to phonons. Of that relaxation, 0.03 eV is the correction for the cell's size, mostly for the ions' polarisation beyond it. The motion and its forces are only those within the cell. By the forces that set off that motion, the phonons' mean energy is 18 meV. Any error in HSE06's gap passes into these energies. This hybrid's light, as it's calculated here, wasn't checked against measurement. In r²SCAN+rVV10 a larger supercell with four k-points makes the relaxation energy 37% lower. If the defect's level is nearly degenerate, those four can hide a real Jahn–Teller distortion, and that cell's value may itself be too low. Neither cell's value is known to be right. This capture's own is the first cell's, so it and the distance, Huang–Rhys factor, barrier and emission that go with it can't be trusted. The zero-phonon line doesn't depend on it.", "The charge −1 is stable by only 0.04 eV, which is within this method's error, so it may not be stable at all."], "on DD-RSH-CAM": ["Our DFT code then relaxed the perfect cell and three of the defect's structures in DD-RSH-CAM, on the same lattice but without dispersion forces. The perfect cell's atoms moved by up to 0.01 Å, which gained 0.00 eV, and the defect's structures were given the same moves beforehand. The valence-band top and the gap of 1.31 eV are DD-RSH-CAM's by our DFT code for the crystal's own cell, whose atoms were relaxed likewise, but on a k-mesh and with its symmetry kept. That hardly changed the gap. DD-RSH-CAM's share of exact exchange falls from 100% at short range to 8% at long range, which is the inverse of the crystal's electronic permittivity, and is half way between at 0.4 Å.", "At each structure's end our DFT code searched for a lower electronic state, with the net spin free. The atoms were held in that search, so it can miss a state that is lower only once they have moved. For the states that count it found none more than 0.03 eV lower.", "With r²SCAN+rVV10, VASP also relaxed the states that are stable or nearly so in a larger supercell, of 96 atoms whose images lie 14.2 Å apart, and corrected them likewise. That changed their energies by +0.07 eV at 0, +0.04 eV at −1 and +0.18 eV at −2. In that cell they and the perfect crystal were last relaxed with four k-points in place of one, which by itself changed their energies by up to 0.02 eV. DD-RSH-CAM wasn't run in that cell, and its energies at those charges are given the same changes. A still larger cell might move a level by up to as much again, either way. Any other charge takes the change of the nearest one that was repeated.", "As the Fermi level rises through the gap, the defect's charge goes from 0 to −1, then −2. (0/−1) lies 1.14 eV above the valence-band top and 0.17 eV below the conduction-band bottom. (−1/−2) lies 1.23 eV above the valence-band top and 0.07 eV below the conduction-band bottom. No positive state was found to be stable in the gap.", "That puts (0/−1) 0.32 eV and (−1/−2) 0.19 eV below HSE06's conduction-band bottom.", "The defect's own relaxation in DD-RSH-CAM gained 0.03 eV at 0, 0.03 eV at −1 and 0.03 eV at −2.", "At a charge of −1 the defect can capture a hole from the valence-band top, which frees 1.14 eV. The atoms then move, by 4.5 amu^½ Å in mass-weighted distance, and give 0.23 eV to phonons. Of that relaxation, 0.03 eV is the correction for the cell's size, mostly for the ions' polarisation beyond it. The motion and its forces are only those within the cell. By the forces that set off that motion, the phonons' mean energy is 18 meV. Any error in DD-RSH-CAM's gap passes into these energies. This hybrid's light, as it's calculated here, wasn't checked against measurement. In r²SCAN+rVV10 a larger supercell with four k-points makes the relaxation energy 37% lower. If the defect's level is nearly degenerate, those four can hide a real Jahn–Teller distortion, and that cell's value may itself be too low. Neither cell's value is known to be right. This capture's own is the first cell's, so it and the distance, Huang–Rhys factor, barrier and emission that go with it can't be trusted. The zero-phonon line doesn't depend on it.", "The charge −1 is stable by only 0.05 eV, which is within this method's error, so it may not be stable at all."]}, "run_times": ["HSE06 single point, with a search for lower states, in our DFT code, 2 runs (48 atoms): 90 to 141 s each on 8 vCPUs (AMD EPYC, Intel Xeon).", "HSE06 relaxation, with a search for lower states, in our DFT code, 4 runs (48 atoms): 84 to 854 s each on 8 vCPUs (AMD EPYC, Intel Xeon).", "HSE06 band edges of the host in our DFT code (8 atoms): 8 s on 16 vCPUs (AMD EPYC).", "HSE06 relaxation of the host's own cell in our DFT code (8 atoms): 38 s on 8 vCPUs (Intel Xeon).", "HSE06 band edges of the host in our DFT code (8 atoms): 20 s on 8 vCPUs (AMD EPYC).", "DD-RSH-CAM single point, with a search for lower states, in our DFT code, 2 runs (48 atoms): 209 to 340 s each on 8 vCPUs (AMD EPYC, Intel Xeon).", "DD-RSH-CAM relaxation, with a search for lower states, in our DFT code, 4 runs (48 atoms): 121 to 642 s each on 8 vCPUs (AMD EPYC, Intel Xeon).", "DD-RSH-CAM band edges of the host in our DFT code (8 atoms): 10 s on 16 vCPUs (AMD EPYC).", "DD-RSH-CAM relaxation of the host's own cell in our DFT code (8 atoms): 96 s on 8 vCPUs (Intel Xeon).", "DD-RSH-CAM band edges of the host in our DFT code (8 atoms): 53 s on 8 vCPUs (Intel Xeon).", "HSE06 single point of a reference in our DFT code, 2 runs (2 atoms): 16 to 17 s each on 8 vCPUs (AMD EPYC).", "r²SCAN+rVV10 single point, with a search for lower states, in our DFT code, 4 runs (48 atoms): 36 to 84 s each on 8 vCPUs (AMD EPYC).", "r²SCAN+rVV10 single point of a reference in our DFT code, 2 runs (2 atoms): 3 to 4 s each on 8 vCPUs (AMD EPYC).", "G₀W₀ of the host in our DFT code (8 atoms): 31 s on 16 vCPUs (Intel Xeon).", "G₀W₀ of a doped supercell in our DFT code, 2 runs (48 atoms): 47 to 48 s each on 16 vCPUs (AMD EPYC)."]}